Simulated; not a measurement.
{"formula": "Sr2Au2Sn", "space_group": "Immm", "property": "orbital make-up of the electronic states", "method": {"name": "r²SCAN, with Löwdin's projections of the states", "program": "our DFT code", "known_error": "In our tests on 61 crystals, our DFT code and VASP agreed within 0.05 eV on a centre and 1 point on a share nine times in ten, but another choice of orbitals often changes a share by 10 to 60% of itself, and typically moves a centre by 0.1 eV, or by 0.3 for an early metal's d and 0.7 for a metal's p."}, "notes": ["Our DFT code projects the states on free atoms' orbitals, made orthogonal by Löwdin's method, and our own script averages over energy, so counts and shares are approximate.", "A shell's centre is the mean energy of the middle 80% of its filled states, over all its element's atoms, and its marks are the means around their 10% and 90% points. Its count includes its share of the bonds, so a formally empty shell has one too.", "Energies are from the Fermi level, and states are counted down to −12 eV, or −17 for Sn 5s and Sn 5p. A shell may have gaps between its marks, so its centre is a mean and needn't be a level. Weight in a distant band can pull a mark far out, and the centre too.", "Densities of states are of both spins, and are converged to about 5%, except beside narrow peaks and in dips. Those at the Fermi level are averaged over about 0.1 eV, so beside a steep edge they take in its tail.", "The rest of the states lies in shells that aren't named, such as most elements' outer s, or in no orbital, as between the atoms. Most metals' empty p shells aren't projected on, so their neighbours' counts and shares take in part of that weight.", "The empty d shell of Sr is projected on for the shares, and not for the counts.", "The d shell of Sr is wide enough to take in part of the neighbours' states, so its weight at the Fermi level can be too high.", "These states are calculated without spin–orbit coupling, which would split Au 5d and Sn 5p."], "values": {"filled_shells": {"Au 5d": {"electrons_per_atom": 9.8, "centre_eV": -4.72, "lower_mark_eV": -5.4, "upper_mark_eV": -3.8}, "Sn 5s": {"electrons_per_atom": 1.7, "centre_eV": -7.13, "lower_mark_eV": -8.4, "upper_mark_eV": -2.7}, "Sn 5p": {"electrons_per_atom": 3.7, "centre_eV": -2.05, "lower_mark_eV": -5.2, "upper_mark_eV": -0.5}}, "states_at_the_fermi_level_per_eV_per_atom": 0.26, "mean_states_per_eV_per_atom_in_ranges_from_the_fermi_level": {"−1.5 to 0 eV": 0.44, "−0.3 to 0 eV": 0.28, "0 to 0.3 eV": 0.28, "0 to 1.5 eV": 0.56}, "shares_at_the_fermi_level_percent": {"Sr 4d": 38, "Sn 5p": 30, "Au 5d": 8, "Sn 5s": 1, "the rest": 23}, "states_at_the_fermi_level_per_eV_per_atom_of_its_element": {"Sr 4d": 0.25, "Au 5d": 0.05, "Sn 5s": 0.018, "Sn 5p": 0.4}}, "structure": {"cell": {"a": 4.65, "b": 6.484, "c": 9.106}, "sites": [["Sr", "4i", 0, 0, 0.2949], ["Au", "4g", 0, 0.2833, 0], ["Sn", "2b", 0, 0.5, 0.5]], "relaxed_in": "r²SCAN", "starting_structure": "a calculated one from the Alexandria database"}, "ground_state": {"method": "r²SCAN", "program": "our DFT code", "energy_above_hull_meV_per_atom": 14, "magnetic_order": "none"}, "notes_on_the_results": {"notes": ["Within 1.5 eV of the Fermi level the density of states, per eV and atom and averaged over about 0.1 eV, is highest (0.82) at +1.20 eV. Within 1.5 eV of the Fermi level it is lowest (0.25) at +0.05 eV."]}, "run_times": {"this_property": ["Our DFT code, r²SCAN single point with density of states, 2 runs (5 atoms, 9×9×9 k-mesh, 17×17×17 k-mesh for the density of states): 18 to 26 s each on 16 vCPUs (AMD EPYC).", "Of these, the runs added for the analysis of the shells (methods run: r²SCAN) used 6.9 vCPU-minutes.", "Of these, the runs added for the analysis of the Fermi level (methods run: r²SCAN) used 4.8 vCPU-minutes.", "A calculation may also rest on runs that weren't added for it."]}}